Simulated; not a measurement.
{"formula": "WS2", "space_group": "P6_3/mmc", "property": "point defect", "of": {"defect": "interstitial Si"}, "method": {"name": "r²SCAN+rVV10 supercell at one k-point, searched from several starting structures in PBEsol, corrected for its size, and set against HSE06's band edges, with the energies of the states that are stable or nearly so from a larger supercell of 114 atoms", "program": "VASP 6.6.1, with our DFT code for the band edges and the permittivity, and pydefect 0.10.1 for the correction", "known_error": "This sort of defect wasn't checked systematically, but donors' levels deeper than 0.1 eV were 0.4 eV from measured ones on average, and anion vacancies' 0.6 eV; formation energies were 0.5 eV off for Schottky and Frenkel pairs, nearly all in halides, and a like calculation of neutral oxygen vacancies was 0.8 eV off; those tests had no larger supercell."}, "notes": ["Charges from +4 to −2 were calculated, in a supercell of 54 atoms whose images lie 9.5 Å apart. There, at one mean-value k-point, away from Γ, VASP relaxed 30 defect structures with PBEsol, and then, with r²SCAN+rVV10, the best at each charge that the defect held. A relaxation stops, often at its first step in the second functional, once it is predicted to gain under 4 meV more in the first or 8 meV in the second, and that gain is counted. One that runs out of steps may have up to 50 meV left. The size correction (after Kumagai and Oba) uses a static permittivity of 5.4 to 13.3 by axis.", "The remaining notes are on the crystal's structure and ground state.", "The gap in r²SCAN+rVV10 is typically 20 to 30% too narrow, by our tests."], "caution": "Some of these results are doubtful; see the notes after them.", "values": {"host_band_gap_eV": 1.58, "stable_charges": null, "transition_levels": [{"charges": "+2/+1", "above_valence_band_eV": 0.82, "below_conduction_band_eV": 0.76}, {"charges": "+1/0", "above_valence_band_eV": null, "below_conduction_band_eV": null}, {"charges": "0/-2", "above_valence_band_eV": null, "below_conduction_band_eV": null}], "formation_energy_with_fermi_level_at_valence_band_top_eV": {"+2": 2.67, "+1": 3.49, "0": null, "-1": 5.79, "-2": 6.63}, "formation_energy_with_fermi_level_in_mid_gap_eV": null, "growth_for_these_energies": {"favours_the_defect": "most", "chemical_potentials_from_elements_at_0_K_eV": {"Si": -0.17}, "in_equilibrium_with": ["solid SiS₂ from the Materials Project", "solid WSi₂ from the Materials Project"]}, "unpaired_electrons": {"+2": 0, "+1": 1, "0": 0, "-2": 0}, "capture_of_a_carrier": {"charge_before": 1, "captures": "hole", "zero_phonon_line_eV": 0.82, "relaxation_energy_eV": 0.03, "mean_phonon_energy_meV": null, "huang_rhys_factor": null, "classical_barrier_to_nonradiative_capture_eV": null, "emission_peak_if_radiative_eV": 0.79, "emission_width_at_300_K_eV": 0.09}}, "structure": {"cell": {"a": 3.17, "c": 12.492}, "sites": [["W", "2c", "1/3", "2/3", 0.25], ["S", "4f", "1/3", "2/3", 0.6249]], "relaxed_in": "r²SCAN+rVV10", "starting_structure": "a measured one from the Crystallography Open Database"}, "ground_state": {"method": "r²SCAN+rVV10", "program": "our DFT code", "energy_above_hull_meV_per_atom": 0, "magnetic_order": "none"}, "notes_on_the_results": {"notes": ["Aligned by the mean electrostatic potential, HSE06's valence-band top lies 0.23 eV below r²SCAN+rVV10's, and its conduction-band bottom 0.20 eV above r²SCAN+rVV10's, whose gap is 1.15 eV with the supercell's settings. These values leave out spin–orbit coupling, which narrows the ground state's gap by 0.05 eV. Unless it is said below, a deep level stays put while those edges move, so its depth changes by that edge's shift.", "With r²SCAN+rVV10, VASP also relaxed the states that are stable or nearly so in a larger supercell, of 114 atoms whose images lie 13.8 Å apart, and corrected them likewise. That changed their energies by +0.16 eV at +2, −0.03 eV at +1, −0.09 eV at 0, +0.01 eV at −1 and +0.07 eV at −2. The results include those changes, while the structures, the relaxation that follows a capture and any other state's energy are the first cell's. Counting from the valence-band top, the first cell alone gave (+2/+1) at 1.01 eV; (+1/−2) at 1.01 eV. Not all of that is settled. A still larger cell might move (+2/+1) and the formation energy by up to as much again, either way.", "At a charge of +2, it has 6 S at 2.44 Å. At a charge of +1, with one unpaired electron and 62% of the atoms' spin on four W and one Si, it has 6 S at 2.43 Å. At a charge of −2, it has 1 S at 1.94 Å, and one S atom has moved 1.3 Å away from it.", "From its element at 0 K, whatever else that would form, it costs 0.17 eV less.", "At a charge of +1 the defect can capture a hole from the valence-band top, which frees 0.82 eV. The atoms then move, by 1.7 amu^½ Å in mass-weighted distance, and give 0.03 eV to phonons, so the emission peaks at 0.79 eV. They relax too little within the cell for the phonons' energy to be told from noise, but by a classical estimate the band is 0.09 eV wide at half its height at 300 K. As it came, that energy is 31 meV, for a Huang–Rhys factor of 1.0, which is only for information. The two states' parabolas cross 5.0 eV up, which is the classical barrier to capture without light. Any error in HSE06's gap passes into these energies. With so little relaxation the barrier can't be told from noise either. In our tests in GaN, this method's emission peaks were 0.15 to 0.9 eV too low.", "At a charge of 0 at least one starting structure didn't settle, or rearranged the whole cell, and is left out.", "The closed shell at a charge of 0 came out unstable beside a stable open one, from whose structure it wasn't started. So a lower form or spin of it may have been missed, and its energy and levels aren't settled. That charge may be the lowest in mid-gap, so the energy there isn't settled.", "These numbers aren't settled, and are only for information. The charges that came out stable are +2, +1 and −2. With the Fermi level at the valence-band top, the formation energy came out at 4.68 eV at a charge of 0. Counted from the valence-band top, the runs put the level (+1/−2) at 1.05 eV. In mid-gap the formation energy came out at 4.25 eV.", "Its structure at a charge of 0 isn't described here, and may differ by bonds that are broken or made. Each charge's spin was chosen at a k-point that splits degenerate levels, and in PBEsol unless another came close there, so a higher one may be the true one. Only its likeliest places were calculated, so a lower one may have been missed. Only the nearest neighbours are listed, so longer bonds may be left out.", "This defect has no settled list of stable charges in r²SCAN+rVV10, HSE06 or DD-RSH-CAM, so the functionals aren't compared on those, or on whether it has donor or acceptor levels. The one level that can be compared is (+2/+1): r²SCAN+rVV10, HSE06 and DD-RSH-CAM put it 52%, 57% and 56% of the way up their gaps, and differ by 5% of the gap. Levels that aren't settled in r²SCAN+rVV10, HSE06 or DD-RSH-CAM are left out of this comparison, and the functionals may differ more on those. These results aren't independent: each hybrid starts from r²SCAN+rVV10's structures and spins and tries no other charge, and r²SCAN+rVV10 takes HSE06's band edges.", "Across a series of dopants between the atoms in this crystal, r²SCAN+rVV10, HSE06 and DD-RSH-CAM only partly agree on the trend of the levels that all three give as values. Among 6 dopants, 10 pairs of those levels have the same charges and lie at least 5% of the gap apart in some functional, and all three put 7 of these pairs in the same order. That leaves out any level that one of them doesn't settle, on which they may agree less. On whether a dopant can turn positive, negative, both or neither anywhere in the gap, they agree for 10 of the 11 whose stable charges all three give."]}, "run_times": {"this_property": ["Our DFT code, r²SCAN single point, 2 runs (6 atoms): 5 s (98 k-points) and 5 s (432 k-points) on 4 vCPUs (AMD EPYC).", "Our DFT code, r²SCAN single point with band energies, 4 runs (6 atoms): from 4 s (98 k-points, bands at 7 k-points) to 5 s (98 k-points, bands at 21 k-points) on 4 vCPUs (AMD EPYC), summing to 18 s.", "Our DFT code, HSE06 single point with band energies (6 atoms, 243 k-points, bands at 4 k-points): 33 s on 16 vCPUs (AMD EPYC).", "Our DFT code, r²SCAN DFPT Γ-point phonons, permittivity and Born charges with their ground state (6 atoms, 243 k-points, further k-points of its own for the field's response): 18 s on 16 vCPUs (AMD EPYC).", "pydefect, finite-size charge corrections, 34 runs: 2 to 4 s each on 4 vCPUs (AMD EPYC), summing to 81 s.", "Its runs, timed or not, include those on the perfect crystal, and any on an element, but not those behind its hull of competing phases."]}}